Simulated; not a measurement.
{"formula": "CsTlSc2S4", "space_group": "P-6m2", "property": "Bader charges", "method": {"name": "r²SCAN, with Bader's analysis of the density", "program": "our DFT code", "known_error": "In our tests on over 100 crystals, our DFT code's and VASP's mean charges of an element differed by 0.01 e in the median, and by about 0.3 e at most, in perchlorates, where our DFT code's match a calculation with all the electrons."}, "notes": ["Sites are numbered by element in the order of the structure's list, and are given only where an element's atoms differ by 0.05 e or more.", "A Bader charge is not an oxidation state: in a salt it's usually smaller, and in an alloy it also counts how the atoms share the space.", "Our own script averages the atoms' charges, and gives any maximum of the density on a bond between two like atoms of a non-metal or metalloid to those atoms.", "The values leave out spin–orbit coupling.", "The remaining notes are on the crystal's structure and ground state.", "The gap in r²SCAN is typically 20 to 30% too narrow, by our tests."], "values": {"mean_charges_e": {"Cs": 0.78, "Tl": 0.62, "Sc": 1.89, "S": -1.3}, "charges_of_unlike_sites_e": {"S1": -1.25, "S2": -1.34}, "mean_basin_volumes_Å3": {"Cs": 32.3, "Tl": 28.3, "Sc": 10.3, "S": 28.8}}, "structure": {"cell": {"a": 3.834, "c": 15.414}, "sites": [["Cs", "1a", 0, 0, 0], ["Tl", "1d", "1/3", "2/3", 0.5], ["Sc", "2i", "2/3", "1/3", 0.2594], ["S", "2g", 0, 0, 0.3498], ["S", "2h", "1/3", "2/3", 0.1687]], "relaxed_in": "r²SCAN", "starting_structure": "a calculated one from the Open Quantum Materials Database"}, "ground_state": {"method": "r²SCAN", "program": "our DFT code", "energy_above_hull_meV_per_atom": 8, "magnetic_order": "none"}, "run_times": {"this_property": ["Our DFT code, r²SCAN single point with Bader charges (8 atoms, 300 k-points): 20 s on 4 vCPUs (Intel Xeon)."]}}